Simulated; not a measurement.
{"material": "amorphous SiO₂/largely crystalline HfO₂ with an oxide layer of 75% Dy and 25% Nb", "family": "dipole layers between amorphous silica and largely crystalline hafnia", "design": {"dopant": "Dy", "codopant": "Nb", "share": 25}, "added_cations_1e14_per_cm2": {"Dy": 5.44, "Nb": 1.81}, "method": "Learned potentials made this structure. NEP89 quenched the two films, and PET-MAD relaxed them, and then, with every mass set to 25 u, melted the middle of the stack at 5000 K, held it at 3200 K for 4.5 ps, cooled it to 1400 K in 9 ps and then to 100 K, and relaxed it. r²SCAN in our DFT code at 500 eV (PAW, Γ point, dipole correction) then relaxed it for up to 12 steps, towards 0.12 eV/Å. Atoms tagged 0 stayed where the potentials put them, and those tagged 2 moved as one body. The undoped stacks' and crystalline oxides' values were calculated beforehand in our DFT code, with the same PAW files. A threshold shift is the vacuum step of a blank, which is the same stack with a layer of HfO₂, less this stack's. The learned potential is poor for open 4f shells, so it melted Y in place of Dy, and only the DFT relaxation tells the two apart. There Dy is trivalent, with its 4f electrons held in the core, so their levels are left out of the gap.", "check_against_measurements": "This method missed its check: for six elements, differences between mean shifts were 0.32 V off, where 0.25 was allowed and predicting no change gives 0.44. That supports a large change's direction, and not its size. The other quantities are unchecked. Measured with Dy alone, in other stacks: about −0.25 V from a 1 nm cap, of which an unknown share reached the interface (Van Elshocht et al., Journal of Vacuum Science and Technology B 27, 209, 2009). No measured shift was compared for Nb.", "limits": "There is no silicon channel, gate metal or fixed charge, and the layer was put at the interface by hand. The potentials have no explicit long-range electrostatics. PET-MAD's energies favour large dipoles more than r²SCAN's do, so it probably exaggerates differences between layers. The slab's free faces can set its gap. The melt's height is fixed by an assumed volume for each oxide, which the added thickness mostly repeats.", "note": "This is one small glass. Its step scatters from glass to glass by 0.6 to 1.2 V, depending on the layer, so only the mean of many is a prediction. A state's shares are as our DFT code divides it among the atoms, and another division would give other shares.", "caution": "Some of these results are doubtful; see the notes after them.", "zero_of_the_shifts": "The blank only adds HfO₂ to HfO₂, which should shift nothing, yet its vacuum step lies 0.26 ± 0.05 V from that of the stack with no layer, for an unknown cause. So the zero of these shifts is unsure by about that much, and those from the blank were mostly more negative than the measured ones.", "threshold_shift_of_all_cells_V": {"mean": -0.32, "standard_error": 0.066, "cells": 128, "mean_from_the_stack_with_no_layer": -0.056}, "r2SCAN": {"vacuum_step_hafnia_less_silica_eV": -2.394, "slab_gap_eV": 3.598, "highest_filled_state_shares": {"O": 0.95, "Si": 0.03, "Hf": 0.0, "Dy": 0.01, "Nb": 0.0}, "lowest_empty_state_shares": {"O": 0.35, "Si": 0.0, "Hf": 0.1, "Dy": 0.02, "Nb": 0.52}, "threshold_shift_V": 1.117, "largest_force_left_eV_per_angstrom": 0.09, "dopants": {"Dy": {"effective_coordination_number": 4.91, "oxygen_bond_angstrom": 2.238, "share_of_its_oxygens_on_Si": 0.58, "share_of_its_oxygens_on_Hf": 0.38}, "Nb": {"effective_coordination_number": 4.05, "oxygen_bond_angstrom": 1.867, "share_of_its_oxygens_on_Si": 0.11, "share_of_its_oxygens_on_Hf": 0.44}}, "Si_O_Si_bridges": 40, "oxygens_on_one_Si": 16, "O_O_bonds": 0}, "structure_from_the_learned_potentials": {"cell_angstrom": [10.5, 10.5, 29.0], "elements": "O O O O O O Si O Si Si Si O O O O O Si Si Si O O O O O O Si Si Si O O O Si O O O O Si O O O O Si O O O O Si Si O O Si Si O O Si O O O O O Si Si Si Si O O O Si O O O Si O O Hf O O Hf Hf Hf O O O Hf O O O O Hf O O O Hf O O Hf O O O O Hf O Hf O O Hf O O O O O O Hf Hf Hf O Hf Hf O O O Hf Hf O Hf O O O Hf O Hf O O O O O O O O Hf Hf O O Hf O Dy O O O O O O O Dy Nb O O Nb Dy O O Dy Dy Dy O O", "tags": "0100011001001011101011011001110111101000011011110111000011000001101010102222111211211221221221212221112212222111221111111222111212112121212222111111111111111111111111", "positions_angstrom": [[2.609, 7.785, 8.056], [9.292, 5.892, 11.601], [5.663, 5.964, 8.272], [4.306, 8.141, 6.107], [8.296, 1.01, 5.944], [7.818, 10.303, 12.29], [9.627, 4.26, 11.414], [8.242, 5.737, 7.268], [5.286, 4.387, 8.206], [9.361, 7.57, 15.459], [10.488, 8.053, 6.221], [6.395, 3.799, 7.197], [3.576, 2.432, 11.466], [2.153, 3.563, 5.487], [5.035, 3.796, 9.695], [1.251, 9.763, 9.229], [3.677, 3.834, 10.63], [8.825, 5.439, 5.781], [1.283, 8.147, 8.926], [3.838, 4.085, 7.544], [5.184, 0.844, 10.238], [3.842, 5.104, 11.6], [0.274, 1.742, 5.777], [8.457, 3.289, 11.862], [2.069, 8.989, 13.606], [6.728, 1.001, 6.274], [0.624, 3.317, 6.022], [3.666, 9.031, 13.213], [7.706, 6.734, 9.594], [9.652, 0.363, 10.506], [6.477, 1.127, 7.902], [5.932, 0.106, 9.045], [1.992, 6.083, 13.264], [7.241, 9.852, 9.706], [5.722, 1.64, 12.79], [6.797, 8.0, 7.291], [0.948, 3.45, 9.151], [1.538, 8.068, 5.703], [9.853, 0.628, 7.972], [2.889, 5.972, 6.032], [6.051, 10.086, 5.85], [3.547, 6.02, 12.901], [1.068, 1.864, 9.471], [4.785, 4.361, 5.127], [3.885, 10.303, 12.224], [2.323, 4.055, 9.747], [4.614, 1.188, 11.726], [0.238, 0.504, 9.302], [9.567, 6.902, 5.483], [10.158, 4.078, 9.905], [8.41, 9.887, 10.845], [8.174, 7.021, 11.099], [9.976, 4.324, 5.452], [4.895, 9.647, 8.172], [7.15, 6.618, 8.085], [6.222, 2.207, 5.29], [4.029, 7.575, 12.561], [1.232, 7.391, 10.316], [7.487, 4.775, 5.018], [0.604, 3.731, 7.576], [3.409, 4.463, 6.01], [5.507, 8.925, 6.853], [6.265, 3.812, 5.576], [5.16, 5.019, 15.488], [4.761, 9.178, 14.465], [0.049, 7.833, 7.873], [0.44, 4.02, 12.393], [2.859, 7.511, 6.472], [9.099, 8.395, 10.999], [9.984, 9.557, 5.872], [6.644, 4.471, 15.26], [9.77, 0.587, 6.365], [8.828, 3.705, 21.968], [1.835, 8.956, 21.975], [7.078, 10.369, 22.453], [3.578, 1.31, 23.982], [10.06, 7.544, 18.98], [3.153, 2.275, 16.632], [1.665, 3.964, 19.694], [5.33, 2.456, 23.556], [10.3, 8.582, 16.368], [1.82, 5.257, 18.037], [3.583, 9.001, 23.933], [0.463, 1.011, 18.571], [7.513, 7.567, 19.594], [1.831, 6.234, 22.165], [7.081, 6.56, 23.977], [4.83, 8.244, 18.098], [7.08, 5.119, 22.452], [1.83, 3.706, 21.97], [5.457, 5.632, 18.695], [5.333, 3.703, 21.969], [3.579, 10.368, 22.456], [7.6, 9.427, 17.758], [8.83, 8.954, 21.971], [6.667, 7.441, 17.616], [0.081, 6.56, 23.979], [5.328, 0.982, 22.167], [7.08, 1.311, 23.978], [4.611, 0.785, 17.498], [8.807, 5.925, 19.506], [6.631, 2.354, 19.677], [8.829, 2.457, 23.553], [3.581, 3.751, 23.927], [1.799, 10.059, 18.164], [1.832, 7.705, 23.557], [1.83, 0.983, 22.167], [0.079, 1.311, 23.98], [3.582, 6.558, 23.978], [3.45, 4.908, 20.268], [10.022, 6.142, 15.99], [1.794, 2.516, 18.07], [0.08, 10.37, 22.456], [3.58, 5.119, 22.451], [8.547, 9.307, 19.708], [7.99, 5.96, 17.696], [5.355, 4.043, 19.883], [0.808, 6.977, 17.46], [7.312, 4.768, 20.393], [0.124, 10.032, 20.224], [0.241, 2.382, 20.074], [5.331, 7.706, 23.553], [1.83, 2.456, 23.555], [0.079, 9.002, 23.931], [3.732, 6.42, 18.059], [3.629, 10.283, 20.308], [4.095, 2.52, 19.465], [8.83, 0.98, 22.165], [2.025, 9.136, 19.908], [5.328, 8.954, 21.968], [5.173, 0.85, 19.423], [6.944, 10.296, 20.335], [5.331, 6.231, 22.163], [0.102, 5.112, 20.336], [7.077, 9.002, 23.928], [4.278, 3.941, 16.403], [7.08, 3.753, 23.929], [2.537, 7.546, 16.655], [0.077, 3.753, 23.926], [0.08, 5.121, 22.452], [8.831, 7.706, 23.556], [8.831, 6.233, 22.165], [8.906, 0.883, 18.894], [8.625, 2.736, 20.021], [9.332, 3.231, 14.717], [7.01, 8.757, 13.763], [10.162, 0.9, 16.641], [4.419, 5.373, 14.104], [7.084, 7.299, 12.22], [1.875, 3.107, 15.192], [7.483, 2.12, 16.829], [9.074, 3.913, 18.572], [5.178, 6.442, 16.351], [8.377, 4.215, 16.429], [8.272, 0.527, 16.762], [7.731, 7.692, 15.694], [0.217, 1.223, 13.541], [0.497, 2.978, 13.972], [0.666, 7.402, 12.335], [9.617, 8.093, 13.943], [2.575, 0.575, 15.696], [3.784, 9.416, 16.498], [0.73, 10.126, 14.932], [7.743, 1.849, 13.255], [7.934, 0.084, 14.984], [2.401, 7.394, 19.253]]}, "structure_after_r2SCAN": {"cell_angstrom": [10.5, 10.5, 29.0], "elements": "O O O O O O Si O Si Si Si O O O O O Si Si Si O O O O O O Si Si Si O O O Si O O O O Si O O O O Si O O O O Si Si O O Si Si O O Si O O O O O Si Si Si Si O O O Si O O O Si O O Hf O O Hf Hf Hf O O O Hf O O O O Hf O O O Hf O O Hf O O O O Hf O Hf O O Hf O O O O O O Hf Hf Hf O Hf Hf O O O Hf Hf O Hf O O O Hf O Hf O O O O O O O O Hf Hf O O Hf O Dy O O O O O O O Dy Nb O O Nb Dy O O Dy Dy Dy O O", "tags": "0100011001001011101011011001110111101000011011110111000011000001101010102222111211211221221221212221112212222111221111111222111212112121212222111111111111111111111111", "positions_angstrom": [[2.609, 7.785, 8.056], [9.216, 5.95, 11.614], [5.663, 5.964, 8.272], [4.306, 8.141, 6.107], [8.296, 1.01, 5.944], [7.754, 10.391, 12.216], [9.545, 4.332, 11.336], [8.242, 5.737, 7.268], [5.286, 4.387, 8.206], [9.128, 7.747, 15.374], [10.488, 8.053, 6.221], [6.395, 3.799, 7.197], [3.523, 2.496, 11.429], [2.153, 3.563, 5.487], [5.024, 3.808, 9.698], [1.275, 9.805, 9.19], [3.637, 3.891, 10.583], [8.825, 5.439, 5.781], [1.284, 8.181, 8.909], [3.838, 4.085, 7.544], [5.167, 0.872, 10.219], [3.788, 5.184, 11.521], [0.274, 1.742, 5.777], [8.355, 3.371, 11.76], [1.914, 9.09, 13.54], [6.728, 1.001, 6.274], [0.624, 3.317, 6.022], [3.496, 9.114, 13.105], [7.684, 6.74, 9.596], [9.659, 0.363, 10.498], [6.477, 1.127, 7.902], [5.913, 0.117, 9.032], [1.844, 6.13, 13.148], [7.223, 9.858, 9.675], [5.614, 1.61, 12.786], [6.797, 8.0, 7.291], [0.907, 3.489, 9.148], [1.538, 8.068, 5.703], [9.853, 0.628, 7.972], [2.889, 5.972, 6.032], [6.051, 10.086, 5.85], [3.397, 6.099, 12.791], [1.024, 1.912, 9.513], [4.785, 4.361, 5.127], [3.721, 10.371, 12.108], [2.279, 4.112, 9.72], [4.527, 1.23, 11.67], [0.243, 0.53, 9.293], [9.567, 6.902, 5.483], [10.097, 4.159, 9.838], [8.386, 9.926, 10.804], [8.095, 7.07, 11.1], [9.976, 4.324, 5.452], [4.895, 9.647, 8.172], [7.15, 6.618, 8.085], [6.222, 2.207, 5.29], [3.861, 7.662, 12.461], [1.201, 7.464, 10.319], [7.487, 4.775, 5.018], [0.604, 3.731, 7.576], [3.409, 4.463, 6.01], [5.507, 8.925, 6.853], [6.265, 3.812, 5.576], [4.938, 5.193, 15.428], [4.583, 9.284, 14.352], [0.049, 7.833, 7.873], [0.361, 4.047, 12.292], [2.859, 7.511, 6.472], [9.04, 8.428, 11.0], [9.984, 9.557, 5.872], [6.424, 4.657, 15.233], [9.77, 0.587, 6.365], [8.576, 3.926, 21.802], [1.583, 9.177, 21.809], [6.826, 10.59, 22.287], [3.326, 1.531, 23.816], [9.78, 7.794, 18.899], [2.959, 2.436, 16.537], [1.399, 4.168, 19.525], [5.078, 2.678, 23.39], [10.018, 8.773, 16.318], [1.536, 5.446, 17.886], [3.331, 9.222, 23.767], [0.234, 1.206, 18.424], [7.248, 7.779, 19.473], [1.579, 6.455, 21.999], [6.829, 6.781, 23.811], [4.55, 8.42, 17.988], [6.828, 5.34, 22.286], [1.578, 3.927, 21.805], [5.218, 5.863, 18.571], [5.081, 3.924, 21.803], [3.327, 10.59, 22.291], [7.341, 9.636, 17.627], [8.578, 9.175, 21.805], [6.4, 7.637, 17.51], [-0.171, 6.781, 23.814], [5.076, 1.203, 22.002], [6.828, 1.532, 23.812], [4.406, 0.948, 17.354], [8.54, 6.14, 19.371], [6.392, 2.564, 19.514], [8.577, 2.678, 23.387], [3.329, 3.973, 23.761], [1.547, 10.232, 18.01], [1.58, 7.926, 23.391], [1.578, 1.205, 22.001], [-0.173, 1.533, 23.814], [3.33, 6.779, 23.812], [3.196, 5.107, 20.084], [9.776, 6.324, 15.913], [1.561, 2.696, 17.931], [-0.172, 10.592, 22.29], [3.328, 5.34, 22.285], [8.314, 9.495, 19.557], [7.728, 6.162, 17.574], [5.11, 4.237, 19.711], [0.578, 7.22, 17.383], [7.05, 4.984, 20.24], [-0.102, 10.257, 20.08], [-0.013, 2.592, 19.928], [5.079, 7.927, 23.387], [1.578, 2.678, 23.389], [-0.173, 9.223, 23.765], [3.472, 6.581, 17.904], [3.383, 10.494, 20.149], [3.864, 2.696, 19.3], [8.578, 1.202, 21.999], [1.789, 9.338, 19.752], [5.076, 9.175, 21.802], [4.952, 1.034, 19.272], [6.71, 10.513, 20.188], [5.079, 6.452, 21.997], [-0.148, 5.334, 20.181], [6.825, 9.224, 23.762], [4.043, 4.168, 16.391], [6.828, 3.974, 23.763], [2.278, 7.748, 16.504], [-0.175, 3.974, 23.76], [-0.172, 5.342, 22.287], [8.579, 7.927, 23.39], [8.579, 6.454, 22.0], [8.674, 1.081, 18.746], [8.385, 2.927, 19.866], [9.177, 3.401, 14.605], [6.805, 8.917, 13.646], [9.954, 1.07, 16.51], [4.237, 5.47, 14.019], [6.981, 7.38, 12.186], [1.742, 3.258, 15.084], [7.278, 2.32, 16.672], [8.842, 4.117, 18.435], [4.921, 6.649, 16.229], [8.207, 4.428, 16.289], [8.056, 0.726, 16.639], [7.498, 7.873, 15.566], [-0.002, 1.321, 13.481], [0.346, 3.075, 13.895], [0.54, 7.515, 12.297], [9.474, 8.274, 13.882], [2.346, 0.73, 15.593], [3.576, 9.574, 16.333], [0.521, 10.219, 14.838], [7.654, 1.925, 13.155], [7.755, 0.226, 14.874], [2.091, 7.589, 19.069]]}, "notes_on_the_results": {"known_limit": "Where our DFT code holds a lanthanide's 4f shell in the core, it uses pslibrary's PAW files with an added f projector. That projector was set by agreement with VASP, so a repeat in VASP isn't wholly independent. "}, "run_times": ["melt and quench of 2 cells with the learned potential PET-MAD, 64 runs (166 atoms): 2,020 to 5,031 s each on 4 vCPUs (AMD EPYC, Intel Xeon).", "r²SCAN relaxation in our DFT code, 128 runs (166 atoms): 117 to 952 s each on 16 vCPUs (AMD EPYC, Intel Xeon).", "HSE06 single point in our DFT code, 4 runs (166 atoms): 514 to 1,185 s each on 16 vCPUs (AMD EPYC, Intel Xeon)."]}